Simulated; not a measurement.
{"material": "amorphous SiO₂/largely crystalline HfO₂ with an oxide layer of 50% Sm and 50% Te", "family": "dipole layers between amorphous silica and largely crystalline hafnia", "design": {"dopant": "Sm", "codopant": "Te", "share": 50}, "added_cations_1e14_per_cm2": {"Sm": 3.63, "Te": 3.63}, "method": "Learned potentials made this structure. NEP89 quenched the two films, and PET-MAD relaxed them, and then, with every mass set to 25 u, melted the middle of the stack at 5000 K, held it at 3200 K for 4.5 ps, cooled it to 1400 K in 9 ps and then to 100 K, and relaxed it. r²SCAN in our DFT code at 500 eV (PAW, Γ point, dipole correction) then relaxed it for up to 12 steps, towards 0.12 eV/Å. Atoms tagged 0 stayed where the potentials put them, and those tagged 2 moved as one body. The undoped stacks' and crystalline oxides' values were calculated beforehand in our DFT code, with the same PAW files. A threshold shift is the vacuum step of a blank, which is the same stack with a layer of HfO₂, less this stack's. The learned potential is poor for open 4f shells, so it melted Y in place of Sm, and only the DFT relaxation tells the two apart. There Sm is trivalent, with its 4f electrons held in the core, so their levels are left out of the gap.", "check_against_measurements": "This method missed its check: for six elements, differences between mean shifts were 0.32 V off, where 0.25 was allowed and predicting no change gives 0.44. That supports a large change's direction, and not its size. The other quantities are unchecked. No measured shift was compared for Sm. No measured shift was compared for Te.", "limits": "There is no silicon channel, gate metal or fixed charge, and the layer was put at the interface by hand. The potentials have no explicit long-range electrostatics. PET-MAD's energies favour large dipoles more than r²SCAN's do, so it probably exaggerates differences between layers. The slab's free faces can set its gap. The melt's height is fixed by an assumed volume for each oxide, which the added thickness mostly repeats.", "note": "This is one small glass. Its step scatters from glass to glass by 0.6 to 1.2 V, depending on the layer, so only the mean of many is a prediction. A state's shares are as our DFT code divides it among the atoms, and another division would give other shares.", "caution": "Some of these results are doubtful; see the notes after them.", "zero_of_the_shifts": "The blank only adds HfO₂ to HfO₂, which should shift nothing, yet its vacuum step lies 0.26 ± 0.05 V from that of the stack with no layer, for an unknown cause. So the zero of these shifts is unsure by about that much, and those from the blank were mostly more negative than the measured ones.", "threshold_shift_of_all_cells_V": {"mean": -0.492, "standard_error": 0.078, "cells": 128, "mean_from_the_stack_with_no_layer": -0.228}, "r2SCAN": {"vacuum_step_hafnia_less_silica_eV": -2.055, "slab_gap_eV": 3.12, "highest_filled_state_shares": {"Si": 0.02, "O": 0.71, "Hf": 0.01, "Te": 0.25, "Sm": 0.01}, "lowest_empty_state_shares": {"Si": 0.0, "O": 0.42, "Hf": 0.1, "Te": 0.47, "Sm": 0.01}, "threshold_shift_V": 0.807, "largest_force_left_eV_per_angstrom": 1.097, "dopants": {"Sm": {"effective_coordination_number": 5.72, "oxygen_bond_angstrom": 2.351, "share_of_its_oxygens_on_Si": 0.39, "share_of_its_oxygens_on_Hf": 0.56}, "Te": {"effective_coordination_number": 3.41, "oxygen_bond_angstrom": 1.934, "share_of_its_oxygens_on_Si": 0.36, "share_of_its_oxygens_on_Hf": 0.5}}, "Si_O_Si_bridges": 42, "oxygens_on_one_Si": 12, "O_O_bonds": 0}, "structure_from_the_learned_potentials": {"cell_angstrom": [10.5, 10.5, 30.0], "elements": "Si O O O O O O Si O Si O O Si O Si Si O O O O O O O Si O Si Si Si O Si O O Si O Si O O O Si Si O O O O O O Si Si O O O O O O Si Si O O O O O Si Si O O O O Si O Si O Si Hf O O Hf O O Hf Hf Hf O O Hf O O Hf O O O O O O Hf Hf O O Hf O O O O O O O O Hf O O Hf O O Hf Hf O O Hf O O O O O O Hf O Hf O O O Hf O O O Hf Hf Hf Hf O O O O O Hf Hf O O O Te O O Sm Sm O Te Te O O O O O O Sm O Te Sm O", "tags": "1110101010101110100110010101011000111110100101100001110011010011010000012111122211122211212122121112111211122212212212112221211112122121212122221111111111111111111111", "positions_angstrom": [[9.728, 3.138, 13.073], [4.161, 1.743, 12.343], [7.898, 7.631, 14.91], [4.388, 4.452, 6.293], [1.706, 8.501, 9.607], [7.135, 4.186, 6.226], [1.282, 5.208, 10.534], [8.097, 5.47, 6.602], [8.152, 3.448, 13.272], [2.338, 1.19, 6.038], [6.453, 1.292, 10.044], [5.652, 2.505, 7.671], [5.849, 7.746, 9.808], [7.144, 6.771, 9.954], [1.868, 9.105, 11.136], [0.326, 8.301, 8.663], [9.254, 8.334, 12.585], [5.387, 7.601, 8.271], [7.51, 8.94, 7.204], [8.41, 10.396, 11.257], [7.503, 4.478, 10.813], [2.685, 3.723, 8.006], [7.8, 0.941, 7.795], [0.844, 3.713, 10.752], [9.202, 10.196, 5.649], [6.843, 10.442, 10.891], [0.176, 9.542, 5.98], [4.551, 10.208, 15.376], [9.549, 5.746, 5.901], [3.538, 2.794, 11.27], [0.507, 9.96, 11.436], [5.148, 8.707, 6.009], [6.307, 1.23, 8.442], [0.181, 9.492, 7.595], [4.284, 0.129, 12.361], [0.411, 4.006, 13.956], [9.649, 8.43, 9.818], [4.645, 7.435, 10.77], [7.31, 5.282, 9.377], [5.132, 10.328, 6.266], [10.307, 1.696, 13.575], [1.743, 5.409, 6.066], [5.978, 4.854, 8.507], [1.941, 7.934, 12.248], [0.517, 6.892, 7.873], [3.412, 1.995, 9.836], [7.508, 4.742, 12.439], [0.481, 6.482, 6.299], [0.49, 7.967, 5.513], [2.345, 2.781, 5.58], [3.814, 0.568, 5.72], [6.512, 9.204, 9.961], [5.861, 10.338, 12.171], [9.941, 3.469, 11.513], [2.765, 4.144, 6.435], [6.256, 7.944, 6.941], [8.467, 5.947, 12.954], [5.988, 4.935, 13.015], [8.501, 5.274, 8.177], [3.639, 6.506, 13.577], [6.557, 0.323, 5.603], [7.849, 10.387, 6.534], [9.037, 7.241, 13.783], [3.197, 10.037, 11.321], [1.267, 0.123, 5.408], [0.87, 2.698, 9.482], [5.297, 0.058, 7.891], [2.272, 2.344, 8.751], [1.971, 1.234, 7.621], [5.749, 4.013, 7.117], [7.004, 6.656, 6.322], [9.551, 9.236, 11.265], [9.928, 2.151, 24.157], [2.041, 0.372, 21.001], [6.924, 5.612, 19.148], [8.4, 5.547, 20.402], [3.464, 9.315, 16.229], [3.53, 3.9, 24.583], [2.087, 7.398, 23.061], [4.678, 5.648, 24.149], [9.941, 2.154, 20.637], [4.62, 0.762, 20.473], [8.378, 8.86, 17.866], [9.926, 5.65, 24.165], [5.928, 5.649, 22.564], [5.97, 0.398, 24.531], [2.877, 2.14, 20.273], [4.604, 3.333, 20.484], [8.778, 7.401, 24.592], [8.384, 2.341, 19.273], [8.781, 0.407, 24.591], [9.849, 10.117, 19.865], [8.779, 3.899, 24.587], [4.676, 9.146, 24.155], [4.7, 9.154, 20.517], [0.677, 9.143, 22.58], [1.654, 7.378, 20.931], [1.275, 9.194, 20.026], [1.931, 5.661, 18.636], [0.721, 3.902, 24.53], [9.89, 6.134, 19.311], [4.464, 4.871, 18.357], [7.079, 3.926, 21.005], [3.205, 9.147, 22.767], [3.226, 2.179, 18.212], [9.846, 4.108, 20.899], [6.936, 8.331, 16.468], [8.457, 2.151, 22.768], [0.721, 0.4, 24.53], [7.343, 7.4, 23.058], [3.187, 9.0, 19.276], [3.529, 7.398, 24.582], [9.928, 9.15, 24.167], [5.334, 5.247, 20.251], [8.456, 9.152, 22.78], [3.202, 5.649, 22.766], [6.212, 2.06, 20.343], [0.684, 2.149, 22.574], [2.196, 3.952, 21.016], [7.428, 0.436, 20.946], [0.676, 5.653, 22.578], [3.208, 2.147, 22.773], [5.97, 3.905, 24.53], [1.047, 5.505, 20.358], [3.53, 0.396, 24.586], [8.018, 9.204, 19.947], [7.865, 7.465, 20.957], [2.24, 6.726, 16.201], [6.157, 9.215, 19.253], [7.344, 0.401, 23.063], [4.608, 7.073, 20.353], [8.455, 5.651, 22.777], [5.969, 7.395, 24.526], [2.341, 0.602, 16.763], [7.341, 3.902, 23.058], [10.222, 9.823, 17.469], [4.676, 2.148, 24.162], [9.34, 1.118, 17.042], [5.93, 2.155, 22.579], [1.453, 2.219, 15.976], [0.72, 7.401, 24.54], [5.93, 9.144, 22.573], [2.092, 3.898, 23.057], [2.093, 0.397, 23.059], [5.47, 7.228, 16.883], [3.507, 3.82, 14.38], [6.092, 9.87, 15.599], [1.624, 2.472, 14.103], [0.91, 9.861, 15.858], [1.957, 2.979, 11.78], [0.393, 6.12, 17.174], [1.936, 8.043, 14.554], [0.934, 2.332, 19.582], [8.53, 2.767, 17.366], [4.572, 3.241, 17.362], [10.391, 7.075, 14.686], [0.619, 8.192, 18.271], [3.944, 10.013, 13.848], [4.146, 4.234, 11.173], [9.859, 4.054, 17.315], [1.353, 0.136, 18.37], [3.098, 6.128, 11.324], [5.974, 2.41, 18.313], [4.701, 5.246, 14.443], [3.533, 7.171, 17.883], [4.172, 1.191, 15.912]]}, "structure_after_r2SCAN": {"cell_angstrom": [10.5, 10.5, 30.0], "elements": "Si O O O O O O Si O Si O O Si O Si Si O O O O O O O Si O Si Si Si O Si O O Si O Si O O O Si Si O O O O O O Si Si O O O O O O Si Si O O O O O Si Si O O O O Si O Si O Si Hf O O Hf O O Hf Hf Hf O O Hf O O Hf O O O O O O Hf Hf O O Hf O O O O O O O O Hf O O Hf O O Hf Hf O O Hf O O O O O O Hf O Hf O O O Hf O O O Hf Hf Hf Hf O O O O O Hf Hf O O O Te O O Sm Sm O Te Te O O O O O O Sm O Te Sm O", "tags": "1110101010101110100110010101011000111110100101100001110011010011010000012111122211122211212122121112111211122212212212112221211112122121212122221111111111111111111111", "positions_angstrom": [[9.594, 3.028, 13.016], [4.058, 1.498, 12.351], [7.711, 7.686, 14.78], [4.388, 4.452, 6.293], [1.769, 8.515, 9.438], [7.135, 4.186, 6.226], [1.238, 5.124, 10.453], [8.097, 5.47, 6.602], [8.041, 3.39, 13.226], [2.338, 1.19, 6.038], [6.509, 1.302, 10.043], [5.652, 2.505, 7.671], [5.971, 7.798, 9.774], [7.236, 6.791, 9.886], [1.94, 9.027, 10.972], [0.326, 8.301, 8.663], [9.342, 8.26, 12.6], [5.387, 7.601, 8.271], [7.51, 8.94, 7.204], [8.498, 10.371, 11.286], [7.427, 4.479, 10.804], [2.685, 3.723, 8.006], [7.8, 0.941, 7.795], [0.788, 3.647, 10.718], [9.202, 10.196, 5.649], [6.947, 10.445, 10.849], [0.176, 9.542, 5.98], [4.342, 9.732, 15.12], [9.549, 5.746, 5.901], [3.502, 2.617, 11.306], [0.615, 9.884, 11.43], [5.148, 8.707, 6.009], [6.307, 1.23, 8.442], [0.181, 9.492, 7.595], [4.323, -0.102, 12.212], [0.28, 3.803, 13.983], [9.708, 8.4, 9.858], [4.836, 7.532, 10.817], [7.324, 5.278, 9.366], [5.132, 10.328, 6.266], [10.091, 1.55, 13.414], [1.743, 5.409, 6.066], [5.978, 4.854, 8.507], [1.991, 7.734, 11.924], [0.517, 6.892, 7.873], [3.391, 1.924, 9.824], [7.377, 4.689, 12.435], [0.481, 6.482, 6.299], [0.49, 7.967, 5.513], [2.345, 2.781, 5.58], [3.814, 0.568, 5.72], [6.673, 9.242, 9.852], [5.928, 10.274, 12.091], [9.891, 3.456, 11.491], [2.765, 4.144, 6.435], [6.256, 7.944, 6.941], [8.348, 5.899, 12.948], [5.914, 4.87, 13.094], [8.501, 5.274, 8.177], [3.572, 6.155, 13.194], [6.557, 0.323, 5.603], [7.849, 10.387, 6.534], [8.842, 7.21, 13.744], [3.287, 9.91, 11.081], [1.267, 0.123, 5.408], [0.841, 2.636, 9.452], [5.297, 0.058, 7.891], [2.272, 2.344, 8.751], [1.971, 1.234, 7.621], [5.749, 4.013, 7.117], [7.004, 6.656, 6.322], [9.634, 9.206, 11.295], [9.74, 1.11, 23.5], [1.868, -0.607, 20.367], [6.705, 4.639, 18.525], [8.239, 4.525, 19.688], [3.234, 8.832, 15.896], [3.342, 2.859, 23.926], [1.9, 6.358, 22.405], [4.49, 4.607, 23.493], [9.837, 1.053, 19.93], [4.466, -0.206, 19.794], [8.407, 7.825, 17.437], [9.738, 4.609, 23.508], [5.74, 4.608, 21.908], [5.782, -0.643, 23.874], [2.758, 1.164, 19.715], [4.456, 2.37, 19.949], [8.59, 6.361, 23.935], [8.161, 1.119, 18.632], [8.594, -0.634, 23.934], [9.732, 9.186, 19.604], [8.591, 2.858, 23.93], [4.489, 8.105, 23.498], [4.7, 8.218, 19.856], [0.49, 8.103, 21.923], [1.484, 6.319, 20.21], [1.116, 8.225, 19.386], [1.695, 4.473, 17.923], [0.533, 2.861, 23.873], [9.701, 5.134, 18.585], [4.211, 4.027, 17.89], [6.938, 2.91, 20.345], [3.018, 8.106, 22.111], [3.11, 1.394, 17.727], [9.663, 3.044, 20.157], [6.53, 7.862, 16.404], [8.269, 1.111, 22.111], [0.534, -0.64, 23.873], [7.155, 6.36, 22.401], [3.074, 8.123, 18.8], [3.342, 6.358, 23.925], [9.741, 8.109, 23.51], [5.169, 4.291, 19.701], [8.268, 8.112, 22.124], [3.014, 4.608, 22.109], [6.067, 1.086, 19.693], [0.496, 1.108, 21.917], [1.992, 2.943, 20.38], [7.09, -0.672, 20.314], [0.488, 4.612, 21.921], [3.021, 1.107, 22.116], [5.783, 2.864, 23.873], [0.817, 4.452, 19.651], [3.342, -0.644, 23.929], [7.99, 8.216, 19.386], [7.71, 6.439, 20.312], [2.232, 5.77, 15.5], [6.089, 8.187, 18.434], [7.156, -0.639, 22.406], [4.493, 6.154, 19.817], [8.267, 4.611, 22.12], [5.782, 6.354, 23.869], [1.946, 0.094, 16.332], [7.153, 2.861, 22.401], [10.166, 8.532, 16.492], [4.489, 1.108, 23.505], [9.244, -0.111, 16.489], [5.743, 1.114, 21.923], [1.289, 1.963, 15.776], [0.532, 6.36, 23.883], [5.743, 8.104, 21.916], [1.904, 2.857, 22.4], [1.905, -0.643, 22.402], [5.151, 6.542, 16.228], [3.113, 3.461, 14.141], [5.826, 9.516, 15.612], [1.519, 2.181, 13.899], [0.842, 9.458, 15.07], [1.899, 2.881, 11.744], [0.271, 4.798, 16.269], [1.946, 7.578, 14.158], [0.815, 1.288, 18.872], [8.251, 1.442, 16.685], [4.383, 2.46, 16.78], [10.134, 6.939, 14.778], [0.685, 7.143, 17.55], [3.975, 9.509, 13.548], [4.208, 4.014, 11.247], [9.348, 2.909, 16.752], [1.039, -0.958, 17.707], [3.261, 6.001, 10.894], [5.778, 1.613, 17.712], [4.358, 4.914, 14.307], [3.206, 6.23, 17.466], [3.812, 0.727, 15.436]]}, "notes_on_the_results": {"known_limit": "Where our DFT code holds a lanthanide's 4f shell in the core, it uses pslibrary's PAW files with an added f projector. That projector was set by agreement with VASP, so a repeat in VASP isn't wholly independent. "}, "run_times": ["melt and quench of 2 cells with the learned potential PET-MAD, 64 runs (166 atoms): 2,149 to 7,914 s each on 4 vCPUs (AMD EPYC, Intel Xeon).", "r²SCAN relaxation in our DFT code, 128 runs (166 atoms): 129 to 959 s each on 16 vCPUs (AMD EPYC, Intel Xeon).", "HSE06 single point in our DFT code, 4 runs (166 atoms): 522 to 1,186 s each on 16 vCPUs (AMD EPYC, Intel Xeon)."]}